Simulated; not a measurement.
{"formula": "Cd3TeO6", "space_group": "P2_1/c", "property": "band gap", "method": {"name": "HSE06, without phonons or spin–orbit coupling, but for the values that name the coupling", "program": "dft", "known_error": "In our tests on 31 oxides and halides of Zn, Cd, Ga, In, Ge, Sn or Sb, HSE06's gap was nearly always narrower than the measured one, by 0.55 eV on average."}, "notes": ["The change that spin–orbit coupling makes to the gap is from HSE06 made self-consistent with it.", "The remaining notes are on the crystal's structure and ground state.", "A real form can lie above another if it is made at high pressure or temperature. DFT can also misrank two forms, as r²SCAN puts rutile above anatase, and hcp Co above bcc."], "structure": {"cell": {"a": 5.506, "b": 5.66, "c": 9.757, "beta": 124.36}, "sites": [["Cd", "2a", 0, 0, 0], ["Cd", "4e", 0.2288, 0.0471, 0.7418], ["Te", "2d", 0.5, 0, 0.5], ["O", "4e", 0.1607, 0.1767, 0.4495], ["O", "4e", 0.2529, 0.7211, 0.419], ["O", "4e", 0.3981, 0.0728, 0.278]], "relaxed_in": "r²SCAN", "starting_structure": "a calculated one from the Materials Project"}, "values": {"band_gap_eV": 2.38, "gap_type": "direct", "valence_top_at": "Γ", "conduction_bottom_at": "Γ", "least_direct_gap_eV": 2.38, "band_gap_with_spin_orbit_eV": 2.38, "least_direct_gap_with_spin_orbit_eV": 2.38}, "ground_state": {"method": "r²SCAN", "program": "dft", "energy_above_hull_meV_per_atom": 10, "band_gap_eV": 1.37, "band_gap_with_spin_orbit_eV": 1.37, "magnetic_order": "none"}, "notes_on_the_results": {"notes": ["The remaining notes are on the crystal's structure and ground state.", "The crystal lies 10 meV per atom above another structure of this formula, one from OQMD in space group R-3."]}, "run_times": {"this_property": ["HSE06 single point with band energies (20 atoms, 75 k-points, bands at 7 k-points): 41 s on 16 vCPUs (AMD EPYC).", "HSE06 single point (20 atoms, 18 k-points): 12 s on 16 vCPUs (AMD EPYC).", "HSE06+SOC single point (20 atoms, 18 k-points): 84 s on 16 vCPUs (AMD EPYC).", "Together these used 37 vCPU-minutes."]}}